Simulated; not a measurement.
{"formula": "Ti4ZnIn3", "space_group": "P4/mmm", "property": "magnetic moments under pressure", "method": {"name": "r²SCAN, from cells of slightly less and more volume with the shape and atoms relaxed, at 0 K", "program": "dft", "known_error": "In our tests of r²SCAN on three strongly magnetic metals, the net moment's fall with pressure was within 12% of the measured one in two of them, but three times too small in YFe₂, and in 29 crystals whose d ln m/d ln V was 1 or more, another meta-GGA found no magnetic order in half, and typically differed by a factor of two in the rest."}, "notes": ["The remaining notes are on the crystal's structure and ground state.", "r²SCAN can give a metal moments that are too large, or that the real one lacks, and can choose the wrong order."], "caution": "Some of these results are doubtful; see the notes after them.", "structure": {"cell": {"a": 2.952, "c": 16.686}, "sites": [["Ti", "2g", 0, 0, 0.1093], ["Ti", "2g", 0, 0, 0.3714], ["Zn", "1c", 0.5, 0.5, 0], ["In", "1d", 0.5, 0.5, 0.5], ["In", "2h", 0.5, 0.5, 0.2416]], "relaxed_in": "r²SCAN", "starting_structure": "a calculated one from the Alexandria database"}, "values": {"log_moment_slope_with_log_volume": null, "hydrostatic_bulk_modulus_GPa": 102}, "ground_state": {"method": "r²SCAN", "program": "dft", "energy_above_hull_meV_per_atom": 16, "magnetic_order": "antiferromagnetic"}, "notes_on_the_results": {"notes": ["With 2% less and more volume (steps of 0.02 in ln V), and the shape and atoms relaxed, in the same magnetic order, the pressure changes by +2.11 and −1.98 GPa, which is a bulk modulus of 102 GPa. Each 1% of volume changes a by 0.33% and c by 0.34%.", "The integral of the spin density's size, which is 0.41 μB per atom, changes by −10.82% when squeezed and by +5.40% when stretched. Those make no single slope, as where the spin state changes. The squeezed side alone gives a d ln m/d ln V of 5.41 and the stretched side 2.70, and neither counts as a result."]}, "run_times": {"this_property": ["r²SCAN relaxation in a fixed cell, 5 runs (16 atoms, 288 k-points, spin-polarised): from 29 s (1 step) to 49 s (3 steps) on 16 vCPUs, summing to 3.4 min."]}}